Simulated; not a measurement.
{"conductor": "TiSi (FeB type)", "space_group": "Pnma (62)", "shape": "a free-standing (100) film with both faces ending in Ti that, as cut, lies 0.86 Å above the next layer, of Si", "atoms_in_the_bare_cut's_repeat": "Ti2Si2", "nominal_thickness_nm_at_r²SCAN's_lattice": 0.33, "series": ["The (100) films of TiSi (FeB type) with both faces ending in Ti that, as cut, lies 0.86 Å above the next layer, of Si"], "about": "The ballistic conductance counts the channels that are open along the current, with the atoms at rest. It's the most that this perfect periodic structure could pass, with ideal contacts, and isn't a resistivity: a real line conducts far less once it's longer than a mean free path, and roughness can scatter its surface's states most.", "method": "Plane-wave PAW DFT in VASP, in r²SCAN, PBEsol and RPBE, at 450 eV, with the datasets Si and Ti_pv, about 15 Å of vacuum and no dipole correction. The structure is r²SCAN's, and in PBEsol and RPBE it's scaled evenly to that method's own bulk volume, without being relaxed again. The self-consistent run, which gives the work function, has a Gaussian smearing of 0.06 eV, and k-points that span 60 Å or more. In its fixed potential we took the bands and their slopes at 117 k-points in r²SCAN. Our own script then continued each level linearly across its cell of that mesh, found the chemical potential at 300 K, and averaged the number of open channels over the electrons' energies. The bulk's values are calculated likewise, along the same direction. The nominal thickness is that of a layer that holds the conductor's atoms at the bulk's mean volume for an atom. The excess energy is at 0 K, over as much of the bulk crystal as its atoms make. 1 fΩ m² is 10⁻¹⁵ Ω m², and one quantum is 77.5 µS.", "structure_found_by": "It's a flat cut through the crystal. It keeps r²SCAN's bulk lattice along its plane, in the shortest repeat. PBEsol relaxed all its atoms, both as cut and from a shaken start with no symmetry. The shaken one ended no lower, to within 4 meV, so r²SCAN then relaxed the other. Longer repeats and other packings weren't searched, so it needn't be the lowest form, and a real film might reconstruct or break up. r²SCAN's relaxation has 0.1 eV of smearing, and k-points that span 40 Å or more. With those it also tried a start with parallel moments and one with mixed signs. No moment of 0.1 μB stayed that lowers the cell by 3 meV. r²SCAN's final run at that structure had no spin and a conductance along [010] of 0.224 per fΩ m². Another start ended in a different state, 3.9 meV higher, with a largest moment of 0.40 μB. We then relaxed the film once more from that start, with k-points that span 90 Å and the final run's smearing, and with each stage taking the last one's density. On those k-points it ended 18 meV below the earlier structure, which wasn't relaxed again, and on the final run's it lay 17 meV below the first state. The results are all at this last structure, where the other methods start from its moments, and take a start from larger ones only if it ends over 3 meV lower. Another magnetic order may be lower still.", "tests": "Our sums gave free electrons' exact conductance within 1% in one, two and three dimensions, but they can miscount at a node or a small gap, usually upwards, unless the mesh there is very fine. Several metals' bulk conductances are within about 1% of those that a second code, our DFT code, gave by another method, and CoSi's and CuAl2's within 3%. A finer mesh moved most tested bulks' by at most about 1%. In seven films, of Cu, Ru, Mo, NiAl, MoP, CoSi and NbAs, a cutoff of 600 eV, 5 Å more vacuum, denser k-points or a finer mesh for the bands moved r²SCAN's conductance by at most 1.1%, its excess energy by 0.4% and its work function by 0.03 eV (0.7%). ", "lab_check": "The conductance hasn't been checked against measurements. The work functions missed our check, on 24 clean faces of ten elements, in films of 1.5 nm or more, against Derry, Kern and Worth's recommended values (as arXiv:1902.07811 quotes them). On average r²SCAN's were 0.28 eV (5.9%) off, PBEsol's 0.20 eV (4.2%) and RPBE's 0.41 eV (8.7%), mostly too low, where our mark was 5%. Their changes between faces were 38 to 43% off, against a mark of 35%, though about 89% had the right sign.", "doubts": ["Some of these results are doubtful; see the notes after them."], "results": {"r²SCAN": {"ballistic_conductance_along": {"[010]": {"in_quanta_of_2e2_over_h_per_nm_of_width": 2.16, "per_area_of_the_cross_section_per_fOhm_m2": 0.514, "the_bulk's_per_fOhm_m2": 0.251, "over_the_bulk's": 2.04, "quanta_with_the_chemical_potential_shifted_by_eV": {"-0.2": 2.25, "-0.1": 2.16, "+0.1": 2.22, "+0.2": 2.27}, "percent_in_the_up_spin": 54, "conductivity_over_the_bulk's_if_all_states_had_one_lifetime": 1.41}, "[001]": {"in_quanta_of_2e2_over_h_per_nm_of_width": 3.21, "per_area_of_the_cross_section_per_fOhm_m2": 0.763, "the_bulk's_per_fOhm_m2": 0.232, "over_the_bulk's": 3.29, "quanta_with_the_chemical_potential_shifted_by_eV": {"-0.2": 1.65, "-0.1": 2.85, "+0.1": 3.13, "+0.2": 2.88}, "percent_in_the_up_spin": 64, "conductivity_over_the_bulk's_if_all_states_had_one_lifetime": 2.87}}, "density_of_states_at_the_chemical_potential_per_eV_and_atom_of_the_conductor": 0.777, "the_bulk's_density_of_states": 0.239, "work_function_eV": 3.3, "excess_energy_eV_per_atom": 1.36, "excess_energy_per_nominal_surface_J_m2": 2.4, "moments_in_the_atoms'_spheres_muB": {"least": -0.02, "most": 0.49, "sum": 0.94}}, "PBEsol": {"lengths_scaled_by": 0.9945, "ballistic_conductance_along": {"[010]": {"in_quanta_of_2e2_over_h_per_nm_of_width": 1.6, "per_area_of_the_cross_section_per_fOhm_m2": 0.384, "the_bulk's_per_fOhm_m2": 0.263, "over_the_bulk's": 1.46, "quanta_with_the_chemical_potential_shifted_by_eV": {"-0.2": 2.86, "-0.1": 2.1, "+0.1": 2.26, "+0.2": 2.57}, "conductivity_over_the_bulk's_if_all_states_had_one_lifetime": 0.798}, "[001]": {"in_quanta_of_2e2_over_h_per_nm_of_width": 1.28, "per_area_of_the_cross_section_per_fOhm_m2": 0.306, "the_bulk's_per_fOhm_m2": 0.245, "over_the_bulk's": 1.25, "quanta_with_the_chemical_potential_shifted_by_eV": {"-0.2": 2.94, "-0.1": 2.05, "+0.1": 2.64, "+0.2": 3.47}, "conductivity_over_the_bulk's_if_all_states_had_one_lifetime": 0.557}}, "density_of_states_at_the_chemical_potential_per_eV_and_atom_of_the_conductor": 1.1, "the_bulk's_density_of_states": 0.261, "work_function_eV": 3.34, "excess_energy_eV_per_atom": 1.439, "excess_energy_per_nominal_surface_J_m2": 2.57, "moments_in_the_atoms'_spheres_muB": "none", "another_state_of_the_spins": {"from": "larger starting moments", "moments_muB": {"least": 0.0, "most": 0.17, "sum": 0.34}}}, "RPBE": {"lengths_scaled_by": 1.0103, "ballistic_conductance_along": {"[010]": {"in_quanta_of_2e2_over_h_per_nm_of_width": 1.36, "per_area_of_the_cross_section_per_fOhm_m2": 0.32, "the_bulk's_per_fOhm_m2": 0.252, "over_the_bulk's": 1.27, "quanta_with_the_chemical_potential_shifted_by_eV": {"-0.2": 2.68, "-0.1": 2.07, "+0.1": 2.08, "+0.2": 2.51}, "conductivity_over_the_bulk's_if_all_states_had_one_lifetime": 0.849}, "[001]": {"in_quanta_of_2e2_over_h_per_nm_of_width": 1.15, "per_area_of_the_cross_section_per_fOhm_m2": 0.271, "the_bulk's_per_fOhm_m2": 0.235, "over_the_bulk's": 1.15, "quanta_with_the_chemical_potential_shifted_by_eV": {"-0.2": 2.86, "-0.1": 1.98, "+0.1": 2.52, "+0.2": 3.36}, "conductivity_over_the_bulk's_if_all_states_had_one_lifetime": 0.677}}, "density_of_states_at_the_chemical_potential_per_eV_and_atom_of_the_conductor": 0.736, "the_bulk's_density_of_states": 0.273, "work_function_eV": 3.11, "excess_energy_eV_per_atom": 1.216, "excess_energy_per_nominal_surface_J_m2": 2.1, "moments_in_the_atoms'_spheres_muB": "none", "another_state_of_the_spins": {"from": "larger starting moments", "the_cell's_energy_over_the_state_above_eV": -0.002, "moments_muB": {"least": -0.01, "most": 0.38, "sum": 0.74}}}}, "agreement_on_the_conductance_per_area": {"[010]": {"range_across_methods_as_percent_of_their_mean": 48, "it_is": "above the bulk's in every method"}, "[001]": {"range_across_methods_as_percent_of_their_mean": 110, "it_is": "above the bulk's in every method"}}, "inside_the_film": {"about": "In r²SCAN. The shares of the conductance along [010] weigh each state by its projections on the atoms' spheres, which favour d orbitals.", "layers": 4, "spacings_of_the_top_layers_in_the_bulk_and_here_A": [[0.859, 0.328], [0.573, 1.067], [0.859, 0.328]], "percent_of_the_conductance_by_layer_from_the_top": [["Ti", 46.5], ["Si", 3.5], ["Si", 3.5], ["Ti", 46.5]]}, "structure_in_r²SCAN": {"repeat_A": [[3.633, 0.0, 0.0], [0.0, 4.9922, 0.0]], "currents'_directions": {"[010]": [1.0, 0.0, 0.0], "[001]": [0.0, 1.0, 0.0]}, "atoms_A": [["Ti", 2.725, 3.043, 7.788], ["Si", 2.725, 5.584, 8.116], ["Si", 0.908, 4.4, 9.184], ["Ti", 0.908, 1.949, 9.512]], "their_moments_muB": [0.49, -0.02, -0.02, 0.49]}, "notes_on_the_results": {"doubts": ["In PBEsol and RPBE the structure from r²SCAN's first relaxation is over 10 meV lower than this one, and has a conductance that differs by over a tenth. So any agreement between the methods rests on this structure.", "It has moments in r²SCAN, unlike the bulk in these runs. r²SCAN tends to overestimate a metal's moments, so they may be too large or spurious.", "The methods differ by over half on the largest moment, which is part of their spread.", "In r²SCAN two starts ended in different states of the spins, and this is the lowest that we found.", "In PBEsol and RPBE the conductance changes by over half within 0.1 eV of the chemical potential, so a small error in the levels would move it much.", "In PBEsol and RPBE two starts ended in different states of the spins. "]}, "run_times": ["r²SCAN relaxation of a bulk crystal, in VASP, 2 runs (8 atoms): 117 to 236 s each on 16 vCPUs (AMD EPYC).", "r²SCAN bands of a bulk crystal, in VASP (8 atoms): 3,842 s on 32 vCPUs (AMD EPYC).", "PBEsol relaxation of a bulk crystal, in VASP, 2 runs (8 atoms): 34 to 178 s each on 16 vCPUs (Intel Xeon).", "PBEsol bands of a bulk crystal, in VASP (8 atoms): 1,099 s on 32 vCPUs (AMD EPYC).", "RPBE relaxation of a bulk crystal, in VASP, 2 runs (8 atoms): 49 to 155 s each on 16 vCPUs (AMD EPYC, Intel Xeon).", "RPBE bands of a bulk crystal, in VASP (8 atoms): 1,544 s on 32 vCPUs (AMD EPYC).", "PBEsol relaxation of a film, in VASP, 2 runs (4 atoms): 111 to 130 s each on 16 vCPUs (AMD EPYC, Intel Xeon).", "r²SCAN relaxation of a film, in VASP (4 atoms): 99 s on 16 vCPUs (AMD EPYC).", "r²SCAN single point of a film, in VASP, 5 runs (4 atoms): 150 to 1,008 s each on 16 vCPUs (AMD EPYC, Intel Xeon).", "r²SCAN bands of a film, in VASP (4 atoms): 339 s on 16 vCPUs (AMD EPYC).", "r²SCAN single point of a bulk crystal, in VASP (8 atoms): 477 s on 16 vCPUs (Intel Xeon).", "PBEsol bands of a film, in VASP, 2 runs (4 atoms): 330 to 609 s each on 16 vCPUs (AMD EPYC, Intel Xeon).", "PBEsol single point of a bulk crystal, in VASP (8 atoms): 297 s on 16 vCPUs (AMD EPYC).", "RPBE bands of a film, in VASP, 2 runs (4 atoms): 254 to 574 s each on 16 vCPUs (AMD EPYC, Intel Xeon).", "RPBE single point of a bulk crystal, in VASP (8 atoms): 229 s on 16 vCPUs (AMD EPYC).", "r²SCAN relaxation and then bands of a film, in VASP (4 atoms): 3,091 s on 16 vCPUs (Intel Xeon).", "PBEsol single point of a film, in VASP (4 atoms): 235 s on 16 vCPUs (Intel Xeon).", "RPBE single point of a film, in VASP (4 atoms): 115 s on 16 vCPUs (Intel Xeon)."]}